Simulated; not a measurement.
{"step": "TaI3* → TaI2* + I*", "face": "ε-TaN(10-11)", "about": "Part of a network of reactions for the thermal atomic layer deposition of TaN on itself. The slab was cut from the crystal at rev-vdW-DF2's lattice (a = 5.210, c = 2.913 Å), and is 9.2 Å thick, with its lowest 58% of atoms held and N outermost. In rev-vdW-DF2 it had the lowest surface energy of 12 endings with the film's own formula, of 4 low-index faces that aren't polar, each in its smallest cell. In rev-vdW-DF2's tests of this slab with Cl, CO and an adatom, a finer k-mesh than the energies' moved an energy of adsorption by up to 0.02 eV (0.7%), a wider cell (where the site was the same) by 0.006 eV (0.3%), and more held layers by 0.03 eV (1.1%), where the percentages are of those energies' mean size. Vibrations are taken on a rigid slab, so by the reduced mass the stretch of a bond to one of its N, other than H's, can be a quarter or more too low. The film is taken to be this form of the crystal, though it may grow in another, or be amorphous.", "method": "Plane-wave PAW DFT in our DFT code. rev-vdW-DF2 made the structures and vibrations, from starts that learned potentials proposed, and r²SCAN+rVV10, optB88-vdW and RPBE are single points on those structures. optB88-vdW is close kin to rev-vdW-DF2, so their agreement shows little, and RPBE has no dispersion, so it binds large fragments too weakly. A star marks what is adsorbed. Each fragment is alone in its cell on a clean face, where a film that grows is crowded and rough. Energies are electronic, with no zero-point energy unless they say so. The slab is Ta48N48, with its lowest 56 atoms held, in a cell of 1.12 nm² by 25 Å, with a dipole correction. Its k-mesh is 2×2 shifted for structures and 3×3 shifted for energies, which are extrapolated from a Gaussian smearing of 0.2 eV. Each energy had a search for lower electronic states. rev-vdW-DF2's also tested for a magnet, and the other methods have spin only where it found one. Wavenumbers are with the slab held still, so by the reduced mass the stretch of a bond to one of its atoms is too low, by up to about half where that atom is much the lighter. Reactants and products are each at their lowest found, and apart, from runs that aren't among those timed here. Atoms count as bonded within 1.22 times the sum of their covalent radii plus 0.1 Å, and hollows of different stacking aren't told apart.", "search": "The learned potential PET-MAD began 18 scans and 40 guesses with the bonds half made, and refined the lowest, which it also tried at 24 other places. Another learned potential climbed from 32 copies of the lowest tops. DFT tried 4 of the lowest paths, and a lower one may exist. Moves between sites and conformers are taken to be faster than the step. One calculator jumped between all these structures, which is the likely cause of any warning on its trajectory's energy.", "known_errors": ["Against 15 barriers of small molecules on Ru, Rh, Ir and NiAl, derived from measurements (three are those of functionals that match molecular beams, one of them RPBE), the mean absolute error was 0.41 eV (46% of the mean size) in rev-vdW-DF2, 0.50 (55%) in r²SCAN+rVV10, 0.35 (39%) in optB88-vdW and 0.16 (18%) in RPBE. On average rev-vdW-DF2 put the 7 from the gas 0.56 eV (77%) too low, the 5 splittings on the surface 0.29 eV (31%) too low and the 3 recombinations 0.28 eV (22%) too high. In rev-vdW-DF2, 29 differences between them of over 0.2 eV (0.87 on average) were 58% off, and 86% had the right sign. So rev-vdW-DF2 missed our pass mark (0.2 eV and 25%, with differences under 50% off and 85% right in sign). RPBE met it. Trends between faces are barely tested. No measured case had a halogen, a precursor or a large ligand, or was on Mo or a silicide.", "In all 26 whole reactions that were checked against tabulated enthalpies (of metal halides, carbonyls and RuO₄), all four methods put the way from the gaseous precursor to the film too far uphill, by a mean 1.6 to 1.9 eV a molecule (47% to 57% of the mean size). Their spread doesn't show this error, and how it's shared among the steps is unknown.", "A random 162 steps were searched again on PET-MAD alone, about three times as hard and from another seed. In rev-vdW-DF2 its top was over 0.1 eV lower (about 14% of a typical barrier) in 24, and that much higher in 11. Only 10 of the lower ones were converged saddles that lead to the products, and those were at most 0.5 eV lower.", "As a test of the program alone, VASP made r²SCAN+rVV10 single points on the same structures for 1099 steps of smaller fragments without spin. Its barriers differed from our DFT code's by a mean 0.004 eV (0.6% of their mean size), and by at most 0.03."], "outcome": "The top is a saddle that was converged on DFT's forces, with a negative curvature along its mode. DFT relaxations from its two sides gave the structures before and after it. Those could stop at 0.05 eV/Å, so either may be a shelf and no true minimum.", "top_above_the_reactants_eV": {"rev-vdW-DF2": 0.03, "r²SCAN+rVV10": 0.04, "optB88-vdW": 0.02, "RPBE": 0.04, "range": "0.02 eV, of values near zero (0.02 eV without RPBE)"}, "reaction_energy_eV": {"rev-vdW-DF2": -0.19, "r²SCAN+rVV10": -0.17, "optB88-vdW": -0.18, "RPBE": -0.24, "range": "0.07 eV, 36% of their mean size (0.02 eV without RPBE)", "signs": "agree"}, "rates": {"about": "By transition-state theory, at kT/h over the highest in free energy of the top and the two sides, with no tunnelling, diffusion or count of equivalent paths. Where two fragments meet, a constant is per site, and is to be multiplied by both coverages. The adsorbate's atoms vibrate harmonically on a rigid slab, with imaginary modes and those under 50 cm⁻¹ raised to that, which understates the entropy of what is loosely bound.", "°C": [200, 300, 400], "forward": {"rev-vdW-DF2_zero_point_change_to_the_top_eV": 0.0, "rev-vdW-DF2_prefactor_over_the_top_at_300_°C_per_s": "1.9e+12", "log10_rate_constant_per_s": {"rev-vdW-DF2": [12.0, 12.0, 12.1], "r²SCAN+rVV10": [11.9, 12.0, 12.0], "optB88-vdW": [12.1, 12.1, 12.1], "RPBE": [11.9, 12.0, 12.0], "range": [0.2, 0.1, 0.1], "range_without_RPBE": [0.2, 0.1, 0.1]}}, "backward": {"rev-vdW-DF2_zero_point_change_to_the_top_eV": -0.01, "rev-vdW-DF2_prefactor_over_the_top_at_300_°C_per_s": "1.9e+12", "log10_rate_constant_per_s": {"rev-vdW-DF2": [10.0, 10.4, 10.7], "r²SCAN+rVV10": [10.1, 10.5, 10.8], "optB88-vdW": [10.2, 10.6, 10.8], "RPBE": [9.4, 9.9, 10.3], "range": [0.8, 0.7, 0.5], "range_without_RPBE": [0.2, 0.2, 0.1]}}}, "in_rev-vdW-DF2": {"apart": {"TaI3*": "Ta to 2 N and 4 Ta; I to 1 Ta; I to 2 Ta (×2)", "TaI2*": "Ta to 2 N and 4 Ta; I to 1 Ta; I to 2 Ta", "I*": "I to 2 Ta"}, "along_the_path": {"before": {"eV_against_the_top_on_the_structures_mesh": -0.03, "parting_Ta1–I4_Å": 2.98, "bonded": "Ta to 2 N and 4 Ta; I to 1 Ta; I to 2 Ta (×2)"}, "top": {"eV_against_the_top_on_the_structures_mesh": 0.0, "parting_Ta1–I4_Å": 3.3, "bonded": "Ta to 2 N and 4 Ta; I to 1 Ta; I to 2 Ta (×2)"}, "after": {"eV_against_the_top_on_the_structures_mesh": -0.18, "parting_Ta1–I4_Å": 4.16, "bonded": "Ta to 2 N and 4 Ta; I to 1 Ta; I to 2 Ta (×2)"}}, "at_the_top": {"bonds_to_the_slab_Å": {"Ta1–N(s)": [2.04, 2.05], "Ta1–Ta(s)": [2.65, 3.08, 3.25, 3.44], "I2–Ta(s)": [3.02], "I3–Ta(s)": [2.95, 3.14], "I4–Ta(s)": [2.9, 3.4]}, "own_bonds_Å": {"Ta1–I2": 2.84, "Ta1–I3": 2.91, "Ta1–I4": 3.3}, "bader_charge_e": -0.16, "bader_charges_e": {"Ta1": 1.4, "I2": -0.53, "I3": -0.52, "I4": -0.51}, "work_function_eV": {"clean": 4.28, "with_it": 4.13}, "d_band_centre_of_the_bonded_atoms_when_clean_eV": 0.89, "largest_move_of_a_slab_atom_Å": 0.25, "wavenumbers_cm-1": "35i 36 45 51 62 74 88 106 112 138 143 194", "structure_Å": "Ta1 0.00 0.00 0.97; I2 -2.15 1.28 2.32; I3 2.03 -1.91 1.81; I4 2.03 2.51 1.66; Ta(s) -1.28 -0.22 -1.34; Ta(s) 0.64 -2.86 -0.84; Ta(s) 0.61 2.40 -0.87; N(s) 0.83 0.35 -0.87; Ta(s) 2.89 -0.28 -0.50; N(s) -0.85 -1.70 0.19; Ta(s) -2.44 2.36 -0.48; Ta(s) 2.89 4.95 -0.55"}}, "run_times": ["a search for a fragment's poses with the learned potential PET-MAD (100 atoms): 431 s on 16 vCPUs (AMD EPYC).", "a search for a step's saddles with the learned potential PET-MAD (100 atoms): 543 s on 16 vCPUs (Intel Xeon).", "rev-vdW-DF2 search for a saddle and its ends in our DFT code, with the learned potential PET-MAD choosing the steps, 2 runs (100 atoms): 1,538 to 1,997 s each on 16 vCPUs (AMD EPYC, Intel Xeon).", "rev-vdW-DF2 relaxation of a slab in our DFT code (96 atoms): 72 s on 16 vCPUs (AMD EPYC).", "rev-vdW-DF2 single point on a slab in our DFT code, with a search for lower electronic states, 3 runs (96 to 100 atoms): 51 to 1,028 s each on 16 vCPUs (Intel Xeon).", "r²SCAN+rVV10 single point on a slab in our DFT code, with a search for lower electronic states, 2 runs (96 to 100 atoms): 514 to 635 s each on 16 vCPUs (Intel Xeon).", "optB88-vdW single point on a slab in our DFT code, with a search for lower electronic states, 2 runs (96 to 100 atoms): 78 to 108 s each on 16 vCPUs (AMD EPYC, Intel Xeon).", "RPBE single point on a slab in our DFT code, with a search for lower electronic states, 2 runs (96 to 100 atoms): 68 to 153 s each on 16 vCPUs (AMD EPYC, Intel Xeon).", "searches for saddles and their ends with a learned potential, and not DFT (100 atoms): 16 s on one shared H100.", "rev-vdW-DF2 force constants of an adsorbate by finite differences in our DFT code (100 atoms): 580 s on 16 vCPUs (AMD EPYC)."]}